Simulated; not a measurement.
{"title": "The residual resistivity of Mo2N (fcc metal with ordered N in half of its octahedral holes) with O on sites of N, 12.0 for each 100 of all its sites, which is 36% of its N sites", "composition, at.%": {"Mo": 66.7, "N": 21.4, "O": 12.0}, "the perfect crystal": "Mo2N (fcc metal with ordered N in half of its octahedral holes), I4_1/amd (141)", "series": ["The residual resistivity of Mo2N (fcc metal with ordered N in half of its octahedral holes) with O on sites of N", "The residual resistivity of Mo2N (fcc metal with ordered N in half of its octahedral holes) with defects, about 12 for each 100 of all the crystal's sites", "The residual resistivity of nitrides with O on sites of N, about 12 for each 100 of all the crystal's sites"], "method": "The Kubo–Greenwood formula, summed by our own script on the levels and velocities of plane-wave PAW DFT in VASP 6.6.1, in r²SCAN, PBEsol and LDA, all on structures that PBEsol relaxed at 520 eV on 2×2×2 k-points. Each method has one self-consistent run on each cell, on 8 other inequivalent k-points, at 400 eV, with a Gaussian smearing of 0.1 eV and the PBE PAW datasets N, O and Mo. The runs have no spin, and no moments were tried. A periodic cell conducts perfectly by itself, so each one's conductivity, as a mean over directions, was summed with an added scattering rate η of 0.1 to 0.5 eV (a Lorentzian's half width), and fitted to 1/(ρ + aη) + cη. The result is the cells' mean ρ, and the extrapolation is our own. The atoms are at rest, so it leaves out phonons, as well as grain boundaries, surfaces, spin–orbit coupling and localisation beyond the cell.", "structures found by": "Three supercells of different shapes each had 128 Mo and 64 N sites. In each, 23 random N atoms were replaced by O. Each cell was shaken and relaxed on the learned potential PET-MAD, and PBEsol then relaxed its atoms and its cell. The disorder is frozen in, and wasn't annealed. We didn't calculate whether the crystal would hold so much, or would hold it in this form, so a real film may instead have other defects, clusters or a second phase.", "our tests": "We compared about 680 of our results with about 3 defects for each 100 sites, in PBEsol, with the dilute limit by another method and program, which they needn't match exactly. In hosts with ample carriers, about 530 defects with no spin gave a median of 0.99 times that limit, with four fifths between 0.78 and 1.22 times, and all between 0.3 and 2.5. Another 70 weak scatterers, whose limit is under 5 µΩ·cm, gave 0.8 to 2.3 times, and 34 that were run with spin 0.2 to 1.9. In semimetals and other hosts with few carriers, 46 gave 0.1 to 3.3 times. That leaves out the cases that we call unresolved and ten whose guests lay in another place, and no larger amount was compared. The functionals share these errors, so their spread is no bound on them.", "lab check": "This method narrowly passed its lab check on crystals. r²SCAN (or PBEsol, for three with moments) was off by a factor of 1.32 on average, where our limit for passing is 1.35, against the measured residual resistivities of 21 crystals with 2 to 26% of vacancies or solutes. It gave 0.6 to 1.3 times the measured value, but 3.5 times for one nitride whose perfect crystal is unstable. It put in the right order all ten pairs that differ only in amount, and whose measured values differ by over 20%. None had interstitials or exchanged atoms, and none was of NiAl, TiN, Ru, Mo, Rh or Ir.", "doubts": ["Some of these results are doubtful; see the notes after them."], "results": {"r²SCAN": {"the residual resistivity, in µΩ·cm": 39.4, "the same from each cell alone, µΩ·cm": [39.2, 37.0, 42.0], "the same from η of 0.2 to 0.6 eV, µΩ·cm": 43.8, "the same for the perfect crystal, which should give zero, µΩ·cm": 6.6, "states at the Fermi level, per eV and atom": 0.63, "the perfect crystal's states there": 0.51}, "PBEsol": {"the residual resistivity, in µΩ·cm": 38.3, "the same from each cell alone, µΩ·cm": [37.5, 36.7, 40.6], "the same from η of 0.2 to 0.6 eV, µΩ·cm": 42.7, "the same for the perfect crystal, which should give zero, µΩ·cm": 7.0, "states at the Fermi level, per eV and atom": 0.68, "the perfect crystal's states there": 0.54}, "LDA": {"the residual resistivity, in µΩ·cm": 38.1, "the same from each cell alone, µΩ·cm": [37.2, 36.7, 40.4], "the same from η of 0.2 to 0.6 eV, µΩ·cm": 42.5, "the same for the perfect crystal, which should give zero, µΩ·cm": 7.0, "states at the Fermi level, per eV and atom": 0.68, "the perfect crystal's states there": 0.54}}, "the methods' range, as % of their mean": 3, "the resistivity over the number of defects for each 100 of all the sites, µΩ·cm": {"r²SCAN": 3.3, "PBEsol": 3.2, "LDA": 3.2}, "each element's rough share of the states at the Fermi level within the atoms' spheres, in r²SCAN, %": {"Mo": 95, "N": 3, "O": 2}, "the relaxed cells, in PBEsol": {"density, g/cm³": 9.64, "the perfect crystal's density, g/cm³": 9.58, "swelling over the perfect crystal with as many sites, % by volume (unsure by 0.5 points or more)": -0.3, "the largest principal strain of any cell against the perfect crystal, at equal volumes, % (unsure by up to 2 points)": 4.4, "rms move of the atoms from their sites, Å": 0.11, "shortest and typical distance from an atom of the first element to the nearest of the second, Å": {"O–O": [2.54, 2.82], "O–N": [2.58, 2.71], "O–Mo": [2.07, 2.11], "N–N": [2.7, 2.82], "N–Mo": [2.04, 2.06], "Mo–Mo": [2.61, 2.72]}}, "the first cell": {"vectors, Å": [[-6.53, -10.542, -4.148], [10.553, -6.325, -3.624], [2.506, -6.33, 11.93]], "atoms, Å": [["N", 2.02, -12.67, -1.96], ["N", 4.36, -16.84, 0.17], ["N", 6.39, -14.77, -3.69], ["N", 6.25, -12.65, -1.71], ["N", 6.58, -18.98, 4.29], ["N", -4.19, -12.66, -0.07], ["N", 6.26, -16.87, -1.83], ["N", -2.15, -10.55, -4.02], ["N", -2.28, -8.44, -2.06], ["N", -1.93, -14.75, 3.96], ["N", -1.99, -12.65, 5.87], ["N", 0.07, -12.65, -0.01], ["N", 2.12, -10.54, -3.92], ["N", 1.97, -8.43, -1.87], ["N", 2.34, -14.79, 3.99], ["N", 2.26, -12.68, 5.94], ["N", 4.23, -10.55, 2.08], ["N", 6.38, -10.53, -3.71], ["N", 6.26, -8.43, -1.77], ["N", 6.61, -14.75, 4.17], ["N", -1.9, -10.53, 3.88], ["N", -0.04, -6.33, 1.96], ["N", 0.3, -12.66, 7.93], ["N", 0.21, -10.53, 9.84], ["N", 2.37, -10.56, 4.03], ["N", 2.25, -8.44, 5.97], ["N", 4.35, -8.42, 0.17], ["N", 4.61, -12.64, 8.04], ["N", 6.52, -8.44, 6.06], ["N", 1.98, -16.89, -1.92], ["N", 8.9, -12.63, 8.13], ["N", 4.26, -18.99, 2.16], ["N", 0.14, -4.23, -0.01], ["N", -0.01, -2.09, 1.99], ["N", 0.31, -8.44, 7.93], ["N", 2.38, -6.33, 4.03], ["N", 2.21, -4.22, 6.02], ["N", -2.24, -12.67, -2.08], ["N", 4.56, -8.45, 8.08], ["N", -2.09, -16.87, 5.89], ["N", -0.03, -14.76, 1.91], ["O", 2.17, -14.78, -3.87], ["O", 2.33, -18.96, 4.07], ["O", 2.17, -16.91, 5.9], ["O", 4.23, -14.76, 2.05], ["O", 6.41, -16.89, 6.11], ["O", -0.06, -10.51, 1.93], ["O", 4.43, -12.65, 0.14], ["O", 6.49, -12.69, 6.06], ["O", 8.68, -12.6, 0.4], ["O", 8.45, -10.58, 2.24], ["O", 8.46, -14.72, 2.26], ["O", 0.1, -8.45, 0.06], ["O", 4.22, -6.33, 2.04], ["O", 1.93, -4.21, -1.99], ["O", 6.74, -10.54, 4.13], ["O", 8.65, -8.44, 0.32], ["O", 6.15, -4.16, -1.81], ["O", 10.93, -10.54, 4.37], ["O", 10.71, -12.63, 6.28], ["O", 4.49, -4.23, 0.11], ["O", 0.12, -16.89, 0.01], ["O", -6.41, -10.53, -4.08], ["O", 3.86, -14.75, -5.78], ["Mo", 2.12, -14.77, -1.72], ["Mo", 4.33, -14.77, -3.7], ["Mo", 4.19, -14.78, -0.07], ["Mo", 2.04, -14.7, 1.9], ["Mo", 2.35, -18.98, 6.21], ["Mo", 4.52, -18.99, 4.26], ["Mo", 1.97, -12.58, -4.05], ["Mo", -0.09, -12.68, -2.12], ["Mo", 4.42, -16.93, 2.27], ["Mo", 6.48, -16.87, 0.26], ["Mo", 6.53, -16.86, 3.99], ["Mo", 4.32, -16.83, 5.94], ["Mo", 6.41, -14.75, -1.6], ["Mo", -2.1, -8.42, 0.03], ["Mo", -2.01, -8.49, 3.75], ["Mo", 6.36, -14.78, 2.07], ["Mo", 4.18, -12.67, -5.55], ["Mo", -1.84, -12.65, 7.96], ["Mo", 6.29, -12.64, -3.82], ["Mo", 4.14, -12.66, -1.96], ["Mo", -4.14, -12.66, 2.03], ["Mo", -2.09, -12.65, 0.01], ["Mo", -2.05, -12.64, 3.78], ["Mo", 6.44, -18.96, 2.17], ["Mo", -2.12, -10.55, -1.91], ["Mo", -0.03, -10.49, -3.92], ["Mo", -0.06, -10.58, -0.21], ["Mo", -2.22, -10.55, 1.81], ["Mo", -1.89, -14.75, 6.05], ["Mo", 0.18, -14.79, 4.01], ["Mo", 0.24, -14.76, 7.77], ["Mo", -4.32, -8.42, -2.16], ["Mo", 0.09, -12.68, 2.1], ["Mo", 2.13, -12.62, 0.13], ["Mo", 2.2, -12.67, 3.85], ["Mo", 0.14, -12.64, 5.85], ["Mo", 2.09, -10.54, -1.81], ["Mo", 4.24, -10.52, -3.72], ["Mo", 4.19, -10.51, -0.03], ["Mo", 2.14, -10.57, 1.95], ["Mo", 2.37, -14.73, 6.1], ["Mo", 4.47, -14.77, 4.16], ["Mo", 4.48, -14.75, 7.95], ["Mo", -0.13, -8.44, -2.07], ["Mo", 4.34, -12.62, 2.27], ["Mo", 6.54, -12.63, 0.35], ["Mo", 6.45, -12.69, 3.93], ["Mo", 4.32, -12.68, 5.96], ["Mo", 6.38, -10.55, -1.63], ["Mo", 8.47, -10.56, -3.62], ["Mo", 8.48, -10.53, 0.1], ["Mo", 6.32, -10.54, 2.04], ["Mo", 6.65, -14.78, 6.29], ["Mo", 8.73, -14.83, 4.37], ["Mo", 6.26, -8.42, -3.86], ["Mo", 4.14, -8.42, -1.93], ["Mo", 8.71, -12.66, 2.52], ["Mo", 0.29, -6.3, 4.05], ["Mo", 10.78, -12.71, 4.15], ["Mo", 8.61, -12.67, 6.05], ["Mo", -1.9, -10.59, 5.99], ["Mo", 0.21, -10.53, 4.05], ["Mo", 0.17, -10.55, 7.75], ["Mo", 8.71, -16.89, 6.14], ["Mo", 0.09, -8.38, 2.2], ["Mo", 2.24, -8.46, 0.21], ["Mo", 2.23, -8.44, 3.88], ["Mo", 0.2, -8.44, 5.83], ["Mo", -2.16, -6.33, -1.91], ["Mo", 2.44, -12.66, 8.03], ["Mo", -0.08, -6.28, -0.16], ["Mo", 8.4, -12.67, -1.74], ["Mo", 2.36, -10.54, 6.12], ["Mo", 4.41, -10.56, 4.18], ["Mo", 4.46, -10.56, 7.8], ["Mo", 2.29, -10.54, 9.84], ["Mo", 4.39, -8.48, 2.26], ["Mo", 6.43, -8.44, 0.31], ["Mo", 6.48, -8.45, 3.96], ["Mo", 4.41, -8.43, 5.98], ["Mo", 2.09, -6.39, -1.78], ["Mo", 6.71, -12.61, 8.2], ["Mo", 4.22, -6.34, -0.09], ["Mo", 2.05, -6.3, 1.95], ["Mo", 6.64, -10.5, 6.27], ["Mo", 8.82, -10.53, 4.35], ["Mo", 8.75, -10.59, 7.97], ["Mo", 4.05, -4.21, -1.97], ["Mo", 8.64, -8.4, 2.46], ["Mo", 10.82, -8.49, 0.45], ["Mo", 4.22, -18.92, 0.04], ["Mo", 2.12, -19.0, 1.95], ["Mo", 6.33, -6.39, -1.69], ["Mo", 10.96, -12.63, 8.38], ["Mo", 8.51, -6.33, 0.1], ["Mo", 6.44, -6.33, 2.04], ["Mo", 10.92, -10.49, 6.5], ["Mo", -4.0, -14.78, 3.95], ["Mo", 6.5, -21.06, 4.02], ["Mo", 1.8, -14.75, -5.96], ["Mo", 0.09, -4.2, 2.11], ["Mo", 2.18, -4.22, 0.14], ["Mo", 2.27, -4.22, 3.89], ["Mo", 10.72, -10.56, 2.24], ["Mo", 10.92, -14.78, 6.41], ["Mo", 2.43, -8.41, 8.06], ["Mo", -0.04, -2.17, -0.12], ["Mo", 8.41, -8.41, -1.82], ["Mo", 2.36, -6.32, 6.15], ["Mo", 4.44, -6.31, 4.17], ["Mo", 4.47, -6.34, 7.91], ["Mo", 2.39, -6.34, 9.88], ["Mo", 4.38, -4.18, 2.26], ["Mo", 0.02, -14.84, -3.87], ["Mo", -0.09, -14.72, -0.18], ["Mo", -2.15, -14.78, 1.86], ["Mo", 4.57, -8.39, 10.19], ["Mo", 6.63, -8.43, 8.18], ["Mo", -2.31, -12.61, -4.18], ["Mo", -4.37, -12.69, -2.17], ["Mo", 0.1, -16.87, 2.13], ["Mo", 2.28, -16.85, 0.18], ["Mo", 2.17, -16.83, 3.76], ["Mo", 0.02, -16.87, 5.83], ["Mo", 4.14, -16.91, -5.57], ["Mo", -4.25, -10.51, -3.96], ["Mo", -4.32, -10.55, -0.3], ["Mo", 4.15, -16.89, -1.93]]}, "notes_on_the_results": {"doubts": ["The perfect crystal should give zero, but gives 6.6 µΩ·cm in r²SCAN, 7.0 µΩ·cm in PBEsol and 7.0 µΩ·cm in LDA, as the fit can take low transitions between a crystal's own bands for scattering, and a distorted host may truly scatter. This value may be too high by about as much.", "Even with no defects, the shaken crystal's atoms ended 0.11 Å (rms) from the sites that another functional gave, so the host is unstable, or its structure depends on the functional. Its own distortion is in these values and in the perfect crystal's.", "Even the perfect crystal changed its shape by 3% as it relaxed, from the one that another functional gave, and so may no longer have the named structure.", "A cell changed its shape by 4%, which a film's surroundings might not allow."]}, "run_times": ["relaxations with the learned potential PET-MAD, and not DFT, 4 runs (192 atoms): 38 to 700 s each on 4 vCPUs (AMD EPYC).", "PBEsol relaxation, in VASP, 4 runs (192 atoms): 1,771 to 6,098 s each on 32 vCPUs (AMD EPYC, Intel Xeon).", "r²SCAN single point with optical matrix elements, in VASP, 6 runs (192 atoms): 1,246 to 4,239 s each on 32 vCPUs (AMD EPYC).", "PBEsol single point with optical matrix elements, in VASP, 6 runs (192 atoms): 1,147 to 2,166 s each on 32 vCPUs (AMD EPYC).", "LDA single point with optical matrix elements, in VASP, 6 runs (192 atoms): 1,102 to 1,846 s each on 32 vCPUs (AMD EPYC, Intel Xeon)."]}